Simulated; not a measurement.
{"formula": "Sr3CuAu3", "space_group": "C2/m", "property": "electric field gradients and quadrupole couplings", "method": {"name": "r²SCAN", "program": "dft", "known_error": "These runs use's own PAW data, which differ from the ground state's."}, "notes": ["The gradients are for atoms at rest. Vzz is the tensor's principal value of largest size. A coupling is the size of eQVzz/h, for the isotope's tabulated quadrupole moment Q (Stone, IAEA, INDC(NDS)-0833, 2021). A site's number counts its element's sites in the structure's order.", "Spin–orbit coupling is left out, which can move the gradients at and beside Au. In our tests it moved some heavy elements' by next to nothing, and Bi's in Bi₂Se₃ by over half."], "caution": "Some of these results are doubtful; see the notes after them.", "structure": {"cell": {"a": 11.455, "b": 4.388, "c": 16.068, "beta": 109.97}, "sites": [["Sr", "4i", 0.0309, 0, 0.2694], ["Sr", "4i", 0.1752, 0, 0.5793], ["Sr", "4i", 0.3302, 0, 0.9014], ["Cu", "4i", 0.3864, 0, 0.1241], ["Au", "4i", 0.0665, 0, 0.9404], ["Au", "4i", 0.3158, 0, 0.2621], ["Au", "4i", 0.4591, 0, 0.5774]], "relaxed_in": "r²SCAN", "starting_structure": "a calculated one from the Alexandria database"}, "values": {"sites": {"Sr1": {"Vzz_1e21_V_per_m2": 1.59, "asymmetry": 0.78, "isotope": "87Sr", "quadrupole_coupling_size_MHz": 11.7, "highest_NQR_line_MHz": 1.86}, "Sr2": {"Vzz_1e21_V_per_m2": 1.16, "asymmetry": 0.6, "isotope": "87Sr", "quadrupole_coupling_size_MHz": 8.53, "highest_NQR_line_MHz": 1.38}, "Sr3": {"Vzz_1e21_V_per_m2": -2.19, "asymmetry": 0.92, "isotope": "87Sr", "quadrupole_coupling_size_MHz": 16.1, "highest_NQR_line_MHz": 2.49}, "Cu": {"Vzz_1e21_V_per_m2": 4.97, "asymmetry": 0.07, "isotope": "63Cu", "quadrupole_coupling_size_MHz": 26.4, "highest_NQR_line_MHz": 13.2}, "Au1": {"Vzz_1e21_V_per_m2": 24.3, "asymmetry": 0.08, "Vzz_axis": "at 86° to its shortest bond (to Cu)", "isotope": "197Au", "quadrupole_coupling_size_MHz": 321, "highest_NQR_line_MHz": 161}, "Au2": {"Vzz_1e21_V_per_m2": -16.3, "asymmetry": 0.84, "Vzz_axis": "at 12° to its shortest bond (to Cu)", "isotope": "197Au", "quadrupole_coupling_size_MHz": 216, "highest_NQR_line_MHz": 120}, "Au3": {"Vzz_1e21_V_per_m2": 10.1, "asymmetry": 0.84, "Vzz_axis": "along b", "isotope": "197Au", "quadrupole_coupling_size_MHz": 133, "highest_NQR_line_MHz": 74.1}}}, "ground_state": {"method": "r²SCAN", "program": "dft", "energy_above_hull_meV_per_atom": 40, "magnetic_order": "none"}, "notes_on_the_results": {"notes": ["At Au3, a coarser mesh of k-points changes the gradient by 5%.", "By Löwdin's projections in the DFT code, Au1's d orbitals hold 9.72 electrons, and dxy + dx²−y² − (dxz + dyz)/2 − dz² is −0.01, with z along the axis of Vzz; Au2's d orbitals hold 9.72 electrons, and dxy + dx²−y² − (dxz + dyz)/2 − dz² is +0.01, with z along the axis of Vzz; Au3's d orbitals hold 9.71 electrons, and dxy + dx²−y² − (dxz + dyz)/2 − dz² is 0.00, with z along the axis of Vzz. These counts move charge from anions to cations, so they compare only between sites with like neighbours, and to about 0.03 electron. A positive imbalance makes Vzz more positive, but uneven p orbitals, which aren't counted, often outweigh it.", "The gradient at Au1, Au2 and Au3 is less sure than the known error says. Those of linear gold(I) were 11 to 38% too small, and those of square-planar gold(III) up to 1.9 mm/s off, most of all where the measured one is near zero.", "At Sr1, Sr2, Sr3 and Cu, a coarser mesh of k-points may change the gradient by up to a quarter, or by 0.04 × 10²¹ V/m² where it is small.", "Where the asymmetry is near 1, Vzz's sign and axis say little."]}, "run_times": {"this_property": ["r²SCAN single point with electric field gradients (14 atoms, 540 k-points): 97 s on 16 vCPUs (Intel Xeon).", "r²SCAN single point with electric field gradients on a coarser k-mesh as a check (14 atoms, 225 k-points): 65 s on 4 vCPUs (Intel Xeon).", "r²SCAN single point (14 atoms, 225 k-points): 38 s on 16 vCPUs (Intel Xeon).", "Together these used 40 vCPU-minutes."]}}